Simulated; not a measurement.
{"formula": "CrB2", "space_group": "P6/mmm", "property": "the elastic constants, and the bulk, shear and Young's moduli", "method": {"name": "small strains, starting from the crystal as relaxed in BEEF-vdW", "program": "VASP 6.6.1", "run_in": "BEEF-vdW", "as_run": ["VASP strained the relaxed crystal, in BEEF-vdW."], "in_general": "The cell is strained slightly along each independent direction, its atoms are relaxed, and the elastic constants are read from the stresses, in the ground state's own method and magnetic order. The moduli are Hill's means for a dense polycrystal at 0 K. They say how a perfect crystal gives at first, and nothing of when it yields or breaks. Our DFT code, VASP or ABINIT gives the forces and stresses, and our own scripts fit the constants to them. Outside our DFT code they also relax the atoms, and they correct VASP's stress for its cutoff."}, "notes": ["VASP strained the relaxed crystal, in BEEF-vdW."], "values": {"bulk_modulus_in_GPa": 247, "shear_modulus_in_GPa": 191, "Young's_modulus_in_GPa": 456}, "structure": {"cell": {"a": 2.961, "c": 3.06}, "sites": [["Cr", "1a", 0, 0, 0], ["B", "2d", "1/3", "2/3", 0.5]], "relaxed_in": "BEEF-vdW", "starting_structure": "a measured one from the Crystallography Open Database"}, "notes_on_the_results": {"notes": ["Elastic constants in GPa (atoms relaxed under strains of about 2%, x along a and y in the plane of a and b, averaged over magnetic domains): C₁₁ = 597, C₁₂ = 123, C₁₃ = 102, C₃₃ = 412, C₄₄ = 156.", "A polycrystal, by Hill's mean: bulk modulus 247 GPa, shear modulus 191 GPa, Young's modulus 456 GPa, Poisson's ratio 0.19."]}, "run_times": {"this_calculation": ["The learned potential PET-OMat, finite-difference Hessian to precondition DFT's relaxation, 7 runs (6 atoms): 9 to 12 s each on 4 vCPUs (Intel Xeon), summing to 74 s.", "VASP, BEEF-vdW relaxation in a fixed cell for the elastic constants, 7 runs (6 atoms, 6,578 k-points, spin-polarised): from 5.7 min (2 steps) to 42 min (3 steps) on 16 vCPUs, summing to 3.0 h.", "Together these used 48 vCPU-hours."]}}